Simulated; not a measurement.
{"formula": "Sn2O3", "space_group": "C2/m", "property": "one free layer's structure and bands, and the energy to peel it off the crystal", "method": {"name": "r²SCAN+rVV10, with HSE06 for the gap that is marked so", "program": "dft", "known_error": "In our tests its exfoliation energies lay within the wide scatter of measurements for three crystals and 35% under the one measurement for a fourth, the gaps of 11 monolayers were on average a fifth narrower than tunnelling spectra give on a substrate (which itself narrows them), and the ionisation energies of three dichalcogenides were within 0.15 eV of the usual values on a substrate, so that with the narrow gaps their affinities came out 0.4 to 0.6 eV too large, while wide-gap BN's ionisation energy was 1.5 eV too small. Those tests were all without HSE06."}, "notes": ["Here k is in the reciprocal vectors of the layer's cell.", "The layer's other figures leave out spin–orbit coupling.", "The layer was relaxed with about 14 Å of vacuum between its images, keeping its symmetry, and wasn't tested for distortions or unstable vibrations. Its cell is converged to about 0.3% by its stress, with any steps made between relaxations in fixed cells.", "The space group and the ground state are the bulk crystal's, as are the sizes of the errors in the later notes, though their warnings about the method hold for the layer too.", "The remaining notes are on the crystal's structure and ground state.", "The gap in r²SCAN+rVV10 is typically 20 to 30% too narrow, by our tests."], "caution": "Some of these results are doubtful; see the notes after them.", "values": {"exfoliation_energy_meV_per_Å2": 21.9, "exfoliation_energy_meV_per_atom": 52, "layer_band_gap_eV": 2.38, "layer_gap_is_direct": null, "layer_least_direct_gap_eV": 2.41, "layer_least_direct_gap_at": "k = (0.5, 0)", "layer_band_gap_hse06_eV": 2.86, "layer_band_gap_with_spin_orbit_eV": 2.38, "layer_ionisation_energy_eV": 5.63, "layer_electron_affinity_eV": 3.25, "layer_magnetic_order": "none", "layer_thickness_between_outermost_nuclei_Å": 4.95, "layer_strain_when_freed_percent": {"least": 0.1, "greatest": 0.2}, "layer_spacing_in_the_crystal_Å": 6.58, "shortest_contact_between_layers_Å": 3.24}, "structure": {"free_layer": {"layer_group_in_its_standard_setting": "c2/m11", "cell": {"a": 3.217, "b": 7.589, "gamma": 102.24}, "columns": ["element", "x", "y", "height_Å"], "atoms": [["Sn", 0.4929, 0.9859, -2.473], ["Sn", 0.1571, 0.3143, -0.12], ["Sn", 0.8429, 0.6857, 0.12], ["Sn", 0.5071, 0.0141, 2.473], ["O", 0.0597, 0.1194, -1.553], ["O", 0.7242, 0.4484, -1.021], ["O", 0.3998, 0.7996, -0.897], ["O", 0.6002, 0.2004, 0.897], ["O", 0.2758, 0.5516, 1.021], ["O", 0.9403, 0.8806, 1.553]], "relaxed_in": "r²SCAN+rVV10"}, "bulk_crystal": {"cell": {"a": 14.534, "b": 3.213, "c": 7.874, "beta": 121.63}, "sites": [["Sn", "4i", 0.1198, 0, 0.359], ["Sn", "4i", 0.3504, 0, 0.1784], ["O", "4i", 0.1342, 0, 0.6418], ["O", "4i", 0.1802, 0, 0.0165], ["O", "4i", 0.4898, 0, 0.7292]], "relaxed_in": "r²SCAN+rVV10", "starting_structure": "a calculated one from the Alexandria database"}}, "ground_state": {"method": "r²SCAN+rVV10", "program": "dft", "energy_above_hull_meV_per_atom": 122, "magnetic_order": "none"}, "notes_on_the_results": {"notes": ["The layer's gap comes out indirect, with its valence top at k = (0.5, 0) and its conduction bottom at k = (0, 0.5), but by under 0.1 eV, too little for the method to settle.", "In HSE06, by the DFT code, at the same positions and without spin–orbit coupling, the layer's gap is 2.86 eV, direct or nearly so. The crystal's gap in HSE06 is 2.02 eV.", "In the DFT code's r²SCAN+rVV10, the layer's gap is 2.38 eV with spin–orbit coupling and 2.38 eV without.", "The shortest contact between the crystal's layers is Sn–O, which may be partly a chemical bond, unlike those in the van der Waals crystals of our tests.", "The remaining notes are on the crystal's structure and ground state.", "Another structure of this formula, one from OQMD in space group R-3, lies 37 meV per atom below the crystal."]}, "run_times": {"this_property": ["r²SCAN+rVV10 single point, 11 runs (10 atoms): from 6 s (20 k-points, cell with vacuum) to 12 s (105 k-points) on 4 vCPUs (AMD EPYC), summing to 1.9 min.", "r²SCAN+rVV10 relaxation in a fixed cell, 4 runs (10 atoms, 21 k-points, cell with vacuum): from 9 s (7 steps) to 12 s (8 steps) on 16 vCPUs (AMD EPYC), summing to 41 s.", "r²SCAN+rVV10 single point with band energies, 4 runs (10 atoms, 21 k-points, cell with vacuum): from 7 s (bands at 40 k-points) to 15 s (bands at 64 k-points) on 16 vCPUs (AMD EPYC), summing to 41 s.", "r²SCAN+rVV10 single point with band energies, 2 runs (10 atoms, 21 k-points, bands at 11 k-points, cell with vacuum): 8 to 10 s each on 4 vCPUs (AMD EPYC).", "HSE06 single point with band energies (10 atoms, 40 k-points, bands at 2 k-points, cell with vacuum): 28 s on 32 vCPUs (AMD EPYC).", "HSE06 single point with band energies (10 atoms, 81 k-points, bands at 5 k-points): 21 s on 16 vCPUs (AMD EPYC).", "r²SCAN+rVV10+SOC single point with band energies (10 atoms, 20 k-points, bands at 11 k-points, cell with vacuum): 23 s on 16 vCPUs (AMD EPYC).", "Together these used 57 vCPU-minutes."]}}